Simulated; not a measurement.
{"step": "Ge• + H₂O → Ge–OH + H", "site": "a dangling bond on Ge, backed by three Ge", "place": "0.9 Å into the Ge from interface 1, Ge(001) under GeO₂", "stack": "GeO₂ on Ge(001)", "series": ["a molecule that passivates one dangling bond and frees an H atom (at H98, a dangling bond on Ge, backed by three Ge) in a stack of GeO₂ on Ge(001), by the molecule", "the step X• + H₂O → X–OH + H (X is the site's own atom), at the dangling bonds in a stack of GeO₂ on Ge(001)"], "model": "The clean cell has 193 atoms and is 11.4 × 11.4 Å in the plane. It repeats 18 Å of Ge and 11 Å of amorphous GeO₂, with no vacuum. In the plane the Ge has r²SCAN's lattice constant (a = 5.677 Å). The film is one small, fully bonded network of about 3.6 g/cm³, which stands in for the glass. The channel's atoms with one, two and three bonds to O number 4, 4 and 0 at interface 1, and 1, 4 and 3 at interface 2. The cell is one of 48 networks that were annealed by switching bonds under a model of springs, with six H atoms on chosen sorts of site. The learned potential PET-MAD relaxed the lowest, and r²SCAN chose among eight for a low energy, a clean gap, a small field in the channel and a usual density. The cell was aged until 47 anneals and pushes with PET-MAD proposed nothing that r²SCAN put 0.01 eV lower. r²SCAN then relaxed its atoms and its period. A real interface has many local structures, and this is only one.", "method": "Plane-wave PAW DFT in our DFT code, with waves that fade out about a cutoff of 510 eV and end at 561, the one k-point (¼, ¼, ¼) and 0.01 eV of Gaussian smearing. A model of springs sketched routes for this step, with its possible partners and the sides from which they meet. PET-MAD and another learned potential followed those, and proposed 6 routes. The meta-GGA r²SCAN took a single point at each one's top, and relaxed the ends of each, with all atoms free in a fixed lattice. It ran a climbing-image nudged elastic band of five inner images on 2 of them, and the one with about the lowest top is given, with a preference for the named bonds and for low ends. The screened hybrid HSE06 then relaxed that route's ends and band again. The values in the double range-separated hybrid HISS and the long-range corrected hybrid LC-ωPBE are single points on HSE06's structures. The values in r²SCAN+rVV10 and the GGA RPBE are single points on r²SCAN's structures. The periodic images of each stage's fitted dipole are removed by this study's own model of layered dielectrics. Every functional's start, top and end were solved with a search for lower electronic states. This is one step at one site of one model, and another mechanism can be lower. The energies have no vibrations, tunnelling or temperature.", "known_errors": "Against 10 measured activation energies of H₂'s reaction with dangling bonds and of the H's loss, with zero-point terms, HSE06 was 0.35 eV off on average (16% of their size). That missed our marks, but beat predicting no change between like cases. The others' mean misses were: HISS 0.36 eV (17%), r²SCAN 0.39 eV (18%). At the Si and Ge of a channel, its barriers counted from H₂ in the gas were on average 0.33 eV too low (21%), and its energies to free an H atom 0.48 eV too high (18%). Some of the measured barriers count from H₂ dissolved in the oxide, which could move that first error by 0.1 eV (6%) either way. Those are all in Si, SiGe, SiC or SiO₂, and no other material's, passivant's or step's energy was checked. In 162 cases drawn at random, a wider search from another seed found a top over 0.1 eV lower in r²SCAN for 11, by up to 1.05 eV (65% of its barrier). In 124 cases, VASP's r²SCAN barrier on the same structures differed by 0.01 eV on average (0.9%). A site alone was relaxed once from the clean stack's structure, with no search for lower forms. ", "notes": ["In HSE06 and r²SCAN the step between the relaxed ends differs from its name, as Ge93–O194 is bonded at both ends.", "In HSE06 and r²SCAN the H that is given off ends bonded to Ge89, and not as a free atom.", "In HSE06 the program warned that an end may lie above its minimum, which would make the barrier from it too low.", "In HSE06 and r²SCAN an atom over 5 Å away moves by over 0.4 Å between the ends, so the energies may include a change in the stack itself.", "In HSE06 the path passes a well of at least 0.38 eV, so it is more than one step, and only one of its tops was climbed.", "In HSE06 the path dips at least 0.22 eV under its end on that side of the top, so the barrier from that dip is higher.", "In HSE06, HISS, LC-ωPBE, r²SCAN and r²SCAN+rVV10 the start has spin or a change of bonds elsewhere in the stack. Its energy then depends on this thin cell, so no barrier or reaction energy uses it.", "In RPBE the start has an electron in the stack's own bands, or on atoms further from the site. Its energy then may depend on this thin cell, so no barrier or reaction energy uses it."], "conventions": "The reaction energy is the end's less the start's. Each is this route's own local minimum, with the reactants or the products side by side, and their lowest form can lie well under it. Atoms keep their numbers in the clean stack, but for added ones and the site's own H, which follow those, and z runs across the layers. Each near atom is given in one periodic image, so a bond may cross the cell's edge. An IAO charge is an atom's charge in our DFT code's intrinsic atomic orbitals.", "bonds_in_HSE06": {"broken": ["Ge83–Ge89", "O194–H196"], "formed": ["Ge89–H196"]}, "reverse_barrier_eV": {"HSE06": 0.38, "HISS": 0.52, "LC-ωPBE": 0.64, "r²SCAN": 0.39, "r²SCAN+rVV10": 0.39, "RPBE": 0.27}, "eV over the neutral dangling bond alone and H₂O in the gas": {"top": {"HSE06": 1.75, "HISS": 1.83, "LC-ωPBE": 1.88, "r²SCAN": 1.43, "r²SCAN+rVV10": 1.22, "RPBE": 2.11}, "end": {"HSE06": 1.37, "HISS": 1.3, "LC-ωPBE": 1.23, "r²SCAN": 1.04, "r²SCAN+rVV10": 0.84, "RPBE": 1.84}}, "paths": {"HSE06": {"distance_along_it_angstrom": [0.0, 1.39, 2.47, 3.98, 6.13, 7.49, 9.19], "uncorrected_energy_eV": [0.0, 0.41, 1.97, 1.63, 1.36, 1.74, 1.59], "lengths_angstrom": {"Ge83–Ge89": [2.46, 2.46, 2.6, 3.04, 2.47, 2.56, 3.16], "Ge89–H196": [3.64, 2.88, 1.78, 1.56, 1.63, 1.6, 1.55], "Ge93–O194": [1.95, 1.95, 1.81, 1.76, 1.75, 1.76, 1.76], "O194–H196": [0.99, 0.97, 1.56, 2.51, 3.92, 2.91, 2.54]}}, "r²SCAN": {"distance_along_it_angstrom": [0.0, 0.95, 1.97, 2.7, 3.48, 4.34, 5.16], "uncorrected_energy_eV": [0.0, 0.14, 0.62, 1.87, 1.64, 1.51, 1.48], "lengths_angstrom": {"Ge83–Ge89": [2.47, 2.46, 2.45, 2.61, 2.75, 3.03, 3.1], "Ge89–H196": [3.62, 3.25, 2.61, 1.77, 1.58, 1.56, 1.55], "Ge93–O194": [1.96, 1.94, 1.97, 1.82, 1.76, 1.77, 1.77], "O194–H196": [0.99, 0.98, 0.97, 1.53, 2.29, 2.5, 2.58]}}}, "hydrogen's_vibrations_in_r²SCAN": {"moving_atoms_with_all_others_held": ["H196"], "harmonic_modes_per_cm": {"start": [792, 1197, 3157], "top": ["456i", 695, 915], "end": [674, 725, 2042]}, "zero_point_energy_to_add_eV": {"barrier": {"H": -0.219, "D": -0.155}, "reverse_barrier": {"H": -0.114, "D": -0.08}, "reaction_energy": {"H": -0.106, "D": -0.075}}}, "rates": {"about": "Estimates as (kT/h) exp(−barrier/kT), with any zero-point term above, and with no entropy or tunnelling. They are for atoms that already lie as at that end, so the supply of a reactant isn't in them. A barrier under 0.15 eV has none, nor has a path with no top between its ends, or an end that is held or that lies over a dip. The isotope ratio is from the harmonic partition functions of the modes above. An error of 0.1 eV is a factor of 18 at 125 °C, and of 6 at 400 °C.", "reverse at 125 °C": {"log10_per_second": {"r²SCAN": 9.4, "r²SCAN+rVV10": 9.4, "RPBE": 10.9}, "spread_in_decades": 1.5, "rate_over_that_with_D_for_every_moving_H": 2.7}, "reverse at 400 °C": {"log10_per_second": {"r²SCAN": 11.1, "r²SCAN+rVV10": 11.1, "RPBE": 12.0}, "spread_in_decades": 0.9, "rate_over_that_with_D_for_every_moving_H": 1.9}}, "electrons_in_HSE06": {"gap of Ge, eV": 0.67, "start": {"iao_charges": {"O194": -0.66, "H195": 0.39, "H196": 0.4, "Ge93": 0.33}, "hirshfeld_spins": {"Ge92": 0.19, "Ge84": 0.1, "O145": 0.08, "Ge83": 0.08}}, "top": {"iao_charges": {"O194": -0.72, "H195": 0.38, "H196": 0.08, "Ge93": 0.41}, "hirshfeld_spins": {"H196": 0.15, "Ge96": 0.1, "Ge89": 0.1, "O194": 0.1}, "localised orbitals over the valence edge of Ge": [{"eV": 0.1, "spin": "up", "filling": 1.0, "largest_shares": {"H196": 0.13, "Ge83": 0.1, "Ge96": 0.09, "Ge89": 0.06}}]}, "end": {"iao_charges": {"O194": -0.79, "H195": 0.37, "H196": -0.07, "Ge93": 0.45}, "hirshfeld_spins": {"Ge83": 0.39, "Ge92": 0.06}, "localised orbitals over the valence edge of Ge": [{"eV": 0.53, "spin": "down", "filling": 0.0, "largest_shares": {"Ge83": 0.3, "Ge92": 0.06, "Ge75": 0.05, "Ge84": 0.05}}]}}, "ends_in_HSE06": {"start": [{"atom": "O194", "bonds_angstrom": {"H196": 0.986, "H195": 1.028, "Ge93": 1.954}, "bond_angles_degrees": [107.2, 111.1, 125.7]}, {"atom": "H195", "bonds_angstrom": {"O194": 1.028}}, {"atom": "H196", "bonds_angstrom": {"O194": 0.986}}, {"atom": "Ge93", "bonds_angstrom": {"O194": 1.954, "Ge87": 2.414, "Ge97": 2.466, "Ge82": 2.486}, "bond_angles_degrees": [93.6, 100.7, 109.9, 112.4, 118.8, 120.5]}], "end": [{"atom": "O194", "bonds_angstrom": {"H195": 0.974, "Ge93": 1.76}, "bond_angles_degrees": [119.1]}, {"atom": "H195", "bonds_angstrom": {"O194": 0.974}}, {"atom": "H196", "bonds_angstrom": {"Ge89": 1.546}}, {"atom": "Ge93", "bonds_angstrom": {"O194": 1.76, "Ge97": 2.435, "Ge87": 2.436, "Ge82": 2.467}, "bond_angles_degrees": [91.8, 107.5, 107.6, 112.0, 114.1, 123.1]}]}, "near_atoms_in_HSE06_angstrom": {"start": {"H196": [-1.13, -0.45, 1.09], "O194": [-1.7, 0.33, 0.91], "Ge89": [2.1, -0.31, -0.57], "H195": [-1.16, 1.2, 0.93], "Ge96": [0.37, -2.12, -0.73], "O192": [1.87, 0.39, 1.07], "O150": [-0.38, -2.07, 0.92], "Ge86": [1.27, 1.52, -1.93], "O182": [-0.43, 2.46, 1.0], "Ge93": [-2.97, -0.19, -0.48], "Ge87": [-1.5, -1.28, -2.05], "Ge94": [0.14, 3.19, -0.56], "O146": [0.82, -1.2, 3.27], "Ge131": [2.19, -0.29, 2.64], "Ge122": [0.33, -2.66, 2.42], "Ge83": [4.14, -1.34, -1.49], "Ge127": [-0.6, 3.31, 2.54], "O133": [-0.83, 2.15, 3.82], "Ge97": [-4.36, -1.53, 1.07], "O183": [-3.34, -2.36, 2.27], "Ge82": [-4.28, 1.58, -1.63], "O185": [-0.93, -3.61, 3.12], "O134": [-4.9, -0.06, 1.92], "O139": [-3.26, 0.96, 4.0], "O164": [-2.09, 4.19, 2.27]}, "top, those over 0.1 Å from the start": {"H196": [0.0, 0.0, 0.0], "O194": [-1.41, 0.34, 0.57], "Ge89": [1.71, -0.2, -0.46], "H195": [-1.22, 1.27, 0.85], "Ge96": [0.28, -2.27, -0.79], "O192": [2.23, 0.52, 1.1], "O150": [-0.43, -2.58, 0.8], "Ge86": [1.14, 1.6, -1.94], "O182": [-0.44, 2.6, 1.05], "Ge93": [-2.83, -0.12, -0.44], "Ge87": [-1.57, -1.35, -2.07], "Ge94": [0.07, 3.29, -0.53], "O146": [0.83, -1.2, 3.02], "Ge131": [2.3, -0.31, 2.62], "Ge122": [0.35, -2.74, 2.35], "Ge83": [3.87, -1.23, -1.48], "Ge127": [-0.6, 3.41, 2.59], "O133": [-0.82, 2.25, 3.87], "Ge97": [-4.22, -1.39, 1.12], "O183": [-3.39, -2.34, 2.36], "O134": [-4.85, 0.03, 1.97], "O164": [-2.09, 4.28, 2.35]}, "end, those over 0.1 Å from the start": {"H196": [0.07, 0.25, 0.55], "O194": [-2.33, 0.94, 1.0], "Ge89": [1.35, -0.12, -0.24], "H195": [-1.52, 1.46, 0.88], "Ge96": [0.28, -2.27, -0.78], "O192": [2.63, 0.0, 0.99], "O150": [-0.43, -2.67, 0.8], "Ge86": [1.2, 1.62, -1.91], "O182": [-0.31, 2.59, 1.02], "Ge93": [-2.97, 0.02, -0.36], "Ge87": [-1.56, -1.2, -1.92], "Ge94": [0.09, 3.33, -0.55], "O146": [0.76, -1.13, 2.92], "Ge131": [2.34, -0.39, 2.66], "Ge122": [0.32, -2.74, 2.37], "Ge83": [3.96, -1.24, -1.63], "Ge97": [-4.28, -1.4, 1.12], "O183": [-3.43, -2.36, 2.35], "Ge82": [-4.4, 1.55, -1.67], "O185": [-0.97, -3.54, 3.21], "O134": [-5.02, -0.07, 2.02]}}, "other_routes_in_r²SCAN": ["Its top lies 0.38 eV over the given one's, and in it Ge82–Ge93 also breaks.", "Its end relaxed to quite another structure."], "run_times": ["r²SCAN relaxation in our DFT code (193 atoms): 119 s on 16 vCPUs (AMD EPYC).", "r²SCAN single point with a search for lower states in our DFT code, 5 runs (192 to 195 atoms): 159 to 689 s each on 16 vCPUs (AMD EPYC, Intel Xeon).", "sketches of the reaction's routes from a model of springs: 6 s on 2 vCPUs (Intel Xeon).", "searches for saddles and their ends with a learned potential, and not DFT (195 atoms): 72 s on one shared H100.", "r²SCAN single point in our DFT code, 6 runs (195 atoms): 100 to 259 s each on 16 vCPUs (AMD EPYC, AMD EPYC 9755, Intel Xeon).", "r²SCAN relaxation of a reaction's end in our DFT code, 13 runs (192 to 195 atoms): 236 to 2,468 s each on 16 vCPUs (AMD EPYC, AMD EPYC 9755, Intel Xeon).", "search of the reaction's routes with the learned potential PET-MAD (195 atoms): 583 s on 16 vCPUs (Intel Xeon).", "r²SCAN elastic band in our DFT code, 2 runs (195 atoms): 3,818 to 4,298 s each on 32 vCPUs (AMD EPYC 9755, Intel Xeon).", "HSE06 relaxation in our DFT code (193 atoms): 317 s on 32 vCPUs (AMD EPYC).", "HSE06 single point with a search for lower states in our DFT code, 2 runs (192 to 193 atoms): 40 to 48 s each on one H200.", "HSE06 relaxation of a reaction's end in our DFT code, 2 runs (195 atoms): 610 to 1,064 s each on 32 vCPUs (AMD EPYC 9755, Intel Xeon).", "HSE06 elastic band in our DFT code (195 atoms): 7,366 s on 60 vCPUs (AMD EPYC).", "HSE06 single point with a search for lower states in our DFT code, 3 runs (195 atoms): 855 to 2,167 s each on 32 vCPUs (AMD EPYC, Intel Xeon).", "HSE06 relaxation of a reaction's end in our DFT code (192 atoms): 31 s on one H200.", "HISS single point with a search for lower states in our DFT code, 2 runs (195 atoms): 58 to 59 s each on one H100.", "HISS single point with a search for lower states in our DFT code, 2 runs (192 to 193 atoms): 60 s each on one H200.", "HISS single point with a search for lower states in our DFT code (195 atoms): 1,066 s on 32 vCPUs (AMD EPYC).", "RPBE single point with a search for lower states in our DFT code, 5 runs (192 to 195 atoms): 150 to 670 s each on 16 vCPUs (AMD EPYC, Intel Xeon).", "r²SCAN+rVV10 single point with a search for lower states in our DFT code, 5 runs (192 to 195 atoms): 277 to 875 s each on 16 vCPUs (AMD EPYC, AMD EPYC 9755, Intel Xeon).", "LC-ωPBE single point with a search for lower states in our DFT code, 3 runs (195 atoms): 96 to 118 s each on one H100.", "LC-ωPBE single point with a search for lower states in our DFT code, 2 runs (192 to 193 atoms): 84 to 115 s each on one H200.", "r²SCAN displacements of hydrogen in our DFT code, 3 runs (195 atoms): 545 to 1,144 s each on 16 vCPUs (AMD EPYC, AMD EPYC 9755, Intel Xeon)."]}